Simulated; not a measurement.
{"formula": "C28H10F10", "space_group": "P-1", "property": "effective masses", "method": {"name": "r²SCAN+rVV10 without spin–orbit coupling or phonons, as the bare bands' conductivity masses, averaged over each edge's carriers at 300 K", "program": "The DFT code and BoltzTraP2 26.3.1"}, "notes": ["A carrier's mass is the harmonic mean over directions.", "The distance to the next band is the least at one k-point, among the states within 0.1 eV of the edge.", "A density-of-states mass gives the effective density of states at 300 K, and can lie under the conductivity mass where a band isn't parabolic.", "Values are capped at 50 mₑ. A heavier mass is only rough, and the interpolation's noise can make it far too light.", "Coordinates of k are in the reciprocal axes of the conventional cell.", "The remaining notes are on the crystal's structure and ground state.", "In a crystal of molecules, the gap in r²SCAN+rVV10 was typically 35 to 45% narrower than by G₀W₀ in our tests."], "values": {"electron_mass_mₑ": 6.2, "electron_masses_by_direction_mₑ": {"at 6° from c": 4.3, "at 14° from b": 6.8, "at 9° from the normal to the bc plane": 9.3}, "electron_density_of_states_mass_mₑ": 4.4, "effective_density_of_conduction_states_at_300_K_per_cm3": 2.3e+20, "conduction_bottom_at": "zone-boundary point k = (0, 0, 0.5)", "distance_to_the_next_conduction_band_eV": 0.3, "hole_mass_mₑ": 6.2, "hole_masses_by_direction_mₑ": {"along b": 2.4, "at 5° from the normal to the ab plane": 15, "normal to the bc plane": "over 50"}, "hole_density_of_states_mass_mₑ": 7.7, "effective_density_of_valence_states_at_300_K_per_cm3": 5.4e+20, "valence_top_at": "Γ", "distance_to_the_next_valence_band_eV": 0.43}, "structure": {"cell": {"a": 5.948, "b": 7.314, "c": 12.441, "alpha": 85.68, "beta": 84.62, "gamma": 85.02}, "sites": [["C", "2i", 0.0226, 0.0127, 0.0451], ["C", "2i", 0.0221, 0.5129, 0.0453], ["C", "2i", 0.0598, 0.3722, 0.6676], ["C", "2i", 0.0564, 0.854, 0.6711], ["C", "2i", 0.0686, 0.0385, 0.1511], ["C", "2i", 0.0688, 0.5373, 0.1523], ["C", "2i", 0.0946, 0.8744, 0.7771], ["C", "2i", 0.1021, 0.388, 0.774], ["C", "2i", 0.1507, 0.0812, 0.3659], ["C", "2i", 0.1528, 0.5711, 0.3671], ["C", "2i", 0.2757, 0.9743, 0.191], ["C", "2i", 0.2837, 0.4829, 0.1875], ["C", "2i", 0.316, 0.9938, 0.2971], ["C", "2i", 0.324, 0.4995, 0.2942], ["H", "2i", 0.1932, 0.3157, 0.6113], ["H", "2i", 0.1847, 0.5836, 0.4505], ["H", "2i", 0.2666, 0.3434, 0.8016], ["H", "2i", 0.4162, 0.4271, 0.1305], ["H", "2i", 0.4896, 0.4551, 0.3208], ["F", "2i", 0.2163, 0.7724, 0.6045], ["F", "2i", 0.1914, 0.1038, 0.4671], ["F", "2i", 0.2931, 0.8088, 0.8114], ["F", "2i", 0.4375, 0.8917, 0.1264], ["F", "2i", 0.4877, 0.0716, 0.6657]], "relaxed_in": "r²SCAN+rVV10", "starting_structure": "a measured one from the Crystallography Open Database"}, "ground_state": {"method": "r²SCAN+rVV10", "program": "dft", "energy_above_hull_meV_per_atom": 416, "magnetic_order": "none"}, "notes_on_the_results": {"notes": ["Holes, whose edge lies at Γ: 2.41 mₑ along b, 15.1 at 5° from the normal to the ab plane and 500 normal to the bc plane, with a harmonic mean of 6.21. Their density-of-states mass, with all bands and valleys, is 7.74 mₑ. At the edge's own wavevector, the next band lies 0.63 eV lower. Among the states within 0.1 eV of the edge, that vertical distance falls to about 0.43 eV.", "The remaining notes are on the crystal's structure and ground state.", "Its volume ends 6% smaller than in the measured structure from which it began. The calculation leaves out thermal and zero-point expansion."], "on_the_method": {"known_error": "We have no test on crystals of molecules or on bands as narrow as its electrons' and holes', whose masses depend strongly on the functional, and whose real carriers often hop as small polarons."}}, "run_times": {"this_property": ["r²SCAN+rVV10 single point with band energies, 4 runs (48 atoms, 24 k-points): from 26 s (bands at 55 k-points) to 74 s (bands at 320 k-points) on 16 vCPUs (Intel Xeon), summing to 3.5 min.", "BoltzTraP2, band interpolation and Boltzmann transport (48 atoms, 4 bands, 312 irreducible k-points): 3 s on 4 vCPUs (AMD EPYC).", "Together these used 57 vCPU-minutes."]}}